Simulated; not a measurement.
{"formula": "DyPS4", "space_group": "I4_1/acd", "property": "band gap", "method": {"name": "HSE06, without phonons or spin–orbit coupling", "program": "our DFT code", "known_error": "In our tests on six semiconductors with 4f electrons in the core, HSE06's gap was narrower than the measured one, mostly an edge of absorption, by 0.35 eV on average and by up to 0.6."}, "notes": ["HSE06's band edges were sought on its k-mesh, at points where the ground state's bands lie at or near their edges, and where its own levels pointed to a narrower gap. So a place that symmetry doesn't fix is usually taken from those bands, and is only rough.", "Real 4f levels can lie within the gap, and absorb light below it.", "Coordinates of k are in the reciprocal axes of the conventional cell.", "The remaining notes are on the crystal's structure and ground state.", "Dy is calculated as trivalent, with its 4f electrons held in the core, so their moment and levels are left out. Its PAW file is pslibrary's, regenerated with an added f projector that was set by agreement with VASP."], "values": {"band_gap_eV": 3.21, "gap_type": "indirect", "valence_top_at": "zone-boundary point k = (0, 0, 1)", "conduction_bottom_at": "near k = (0.27, 0.07, 1)", "least_direct_gap_eV": 3.24, "least_direct_gap_at": "near k = (0.2, 0, 1)"}, "structure": {"origin_choice": 2, "cell": {"a": 10.723, "c": 19.05}, "sites": [["Dy", "8a", 0, 0.25, 0.375], ["Dy", "8b", 0, 0.25, 0.125], ["P", "16e", 0.0376, 0, 0.25], ["S", "32g", 0.0661, 0.0042, 0.8394], ["S", "32g", 0.0878, 0.1134, 0.0033]], "relaxed_in": "r²SCAN", "starting_structure": "a measured one from the Crystallography Open Database"}, "ground_state": {"method": "r²SCAN", "program": "our DFT code", "energy_above_hull_meV_per_atom": 0, "band_gap_eV": 2.57, "magnetic_order_without_4f_moments": "none"}, "notes_on_the_results": {"notes": ["At their nearest, the two edges' k-points lie 0.16 Å⁻¹ apart."]}, "run_times": {"this_property": ["Our DFT code, HSE06 single point with band energies (48 atoms, 2×2×2 k-mesh, bands at 3 k-points): 5.0 min on 32 vCPUs (AMD EPYC)."]}}